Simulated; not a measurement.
{"formula": "Au5Zn8", "space_group": "I-43m", "property": "orbital make-up of the electronic states", "method": {"name": "r²SCAN, with Löwdin's projections of the states", "program": "our DFT code", "known_error": "In our tests on 61 crystals, our DFT code and VASP agreed within 0.05 eV on a centre and 1 point on a share nine times in ten, but another choice of orbitals often changes a share by 10 to 60% of itself, and typically moves a centre by 0.1 eV, or by 0.3 for an early metal's d and 0.7 for a metal's p."}, "notes": ["Our DFT code projects the states on free atoms' orbitals, made orthogonal by Löwdin's method, and our own script averages over energy, so counts and shares are approximate.", "A shell's centre is the mean energy of the middle 80% of its filled states, over all its element's atoms, and its marks are the means around their 10% and 90% points. Its count includes its share of the bonds, so a formally empty shell has one too.", "In our tests against measurement (in arXiv:1505.05245 and arXiv:2007.11150), r²SCAN put the d states of Zn and Cd 1.6 to 3.2 eV too high.", "Energies are from the Fermi level, and states are counted down to −12 eV, or −17 for Zn 3d. A shell may have gaps between its marks, so its centre is a mean and needn't be a level. Weight in a distant band can pull a mark far out, and the centre too.", "Densities of states are of both spins, and are converged to about 5%, except beside narrow peaks and in dips. Those at the Fermi level are averaged over about 0.1 eV, so beside a steep edge they take in its tail.", "These states are calculated without spin–orbit coupling, which would split Au 5d."], "caution": "Some of these results are doubtful; see the notes after them.", "structure": {"cell": {"a": 9.304}, "sites": [["Au", "8c", 0.1894, 0.1894, 0.1894], ["Au", "12e", 0.3517, 0, 0], ["Zn", "8c", 0.3936, 0.3936, 0.3936], ["Zn", "24g", 0.1836, 0.1836, 0.4735]], "relaxed_in": "r²SCAN", "starting_structure": "a measured one from the Crystallography Open Database"}, "values": {"filled_shells": {"Au 5d": {"electrons_per_atom": 9.8, "centre_eV": -5.28, "lower_mark_eV": -7.4, "upper_mark_eV": -3.7}, "Zn 3d": {"electrons_per_atom": 10.0, "centre_eV": -7.87, "lower_mark_eV": -8.4, "upper_mark_eV": -7.0}}, "states_at_the_fermi_level_per_eV_per_atom": 0.12, "mean_states_per_eV_per_atom_in_ranges_from_the_fermi_level": {"−1.5 to 0 eV": 0.27, "−0.3 to 0 eV": 0.2, "0 to 0.3 eV": 0.12, "0 to 1.5 eV": 0.19}, "shares_at_the_fermi_level_percent": {"Au 5d": 9, "Zn 3d": 1, "the rest": 90}, "states_at_the_fermi_level_per_eV_per_atom_of_its_element": {"Au 5d": 0.029, "Zn 3d": 0.002}}, "ground_state": {"method": "r²SCAN", "program": "our DFT code", "energy_above_hull_meV_per_atom": 26, "magnetic_order": "none"}, "notes_on_the_results": {"notes": ["Within 1.5 eV of the Fermi level the density of states, per eV and atom and averaged over about 0.1 eV, is highest (0.35) at the upper end of that range. Within 1.5 eV of the Fermi level it is lowest (0.085) at +0.50 eV.", "The rest of the states lies in shells that aren't named, such as most elements' outer s, or in no orbital, as between the atoms. At the Fermi level it is so large that the named shells are a poor description. Most metals' empty p shells aren't projected on, so their neighbours' counts and shares take in part of that weight."]}, "run_times": {"this_property": ["Our DFT code, r²SCAN single point with density of states (26 atoms, 6×6×6 k-mesh, 10×10×10 k-mesh for the density of states): 68 s on 16 vCPUs (AMD EPYC)."]}}